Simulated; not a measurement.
{"formula": "Ba3Au4Zn2Al2", "space_group": "P-3m1", "property": "Bader charges", "method": {"name": "r²SCAN, with Bader's analysis of the density", "program": "our DFT code", "known_error": "In our tests on over 100 crystals, our DFT code's and VASP's mean charges of an element differed by 0.01 e in the median, and by about 0.3 e at most, in perchlorates, where our DFT code's match a calculation with all the electrons."}, "notes": ["Sites are numbered by element in the order of the structure's list, and are given only where an element's atoms differ by 0.05 e or more.", "A Bader charge is not an oxidation state: in a salt it's usually smaller, and in an alloy it also counts how the atoms share the space.", "Our own script averages the atoms' charges, and gives any maximum of the density on a bond between two like atoms of a non-metal or metalloid to those atoms.", "Electrons between the atoms, as in an electride, count as an atom's unless the density has a maximum there.", "The values leave out spin–orbit coupling."], "values": {"mean_charges_e": {"Ba": 1.27, "Au": -1.63, "Zn": -0.04, "Al": 1.4}, "charges_of_unlike_sites_e": {"Au1": -1.17, "Au2": -2.1}, "mean_basin_volumes_Å3": {"Ba": 28.1, "Au": 36.0, "Zn": 21.4, "Al": 13.4}}, "structure": {"cell": {"a": 4.545, "c": 16.644}, "sites": [["Ba", "1a", 0, 0, 0], ["Ba", "2c", 0, 0, 0.2808], ["Au", "2d", "1/3", "2/3", 0.137], ["Au", "2d", "1/3", "2/3", 0.5886], ["Zn", "2d", "1/3", "2/3", 0.8607], ["Al", "2d", "1/3", "2/3", 0.4381]], "relaxed_in": "r²SCAN", "starting_structure": "a calculated one from the Alexandria database"}, "ground_state": {"method": "r²SCAN", "program": "our DFT code", "energy_above_hull_meV_per_atom": 92, "magnetic_order": "none"}, "run_times": {"this_property": ["Our DFT code, r²SCAN single point with Bader charges (11 atoms, 363 k-points): 37 s on 4 vCPUs (AMD EPYC)."]}}